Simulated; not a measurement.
{"formula": "Ca2La4Ti5O18", "space_group": "R-3m", "property": "lattice thermal conductivity", "of": {"temperature_K": 300}, "method": {"name": "harmonic phonons by finite displacements in r²SCAN", "program": "Our DFT code for the forces and phonopy 4.13 for the interpolation, with our own scripts for the force constants and sums", "known_error": "In our tests of r²SCAN, 11 of 136 crystals with a measured structure had an imaginary mode, and in 7 crystals whose lowest mode was at 20i to 73i cm⁻¹, VASP's lay within 9 cm⁻¹ of it."}, "notes": ["The remaining notes are on the crystal's structure and ground state.", "The gap in r²SCAN is typically 20 to 30% too narrow, by our tests."], "caution": "Some of these results are doubtful; see the notes after them.", "structure": {"cell": {"a": 5.491, "c": 39.697}, "sites": [["Ca", "6c", 0, 0, 0.3635], ["La", "6c", 0, 0, 0.0872], ["La", "6c", 0, 0, 0.1881], ["Ti", "3a", 0, 0, 0], ["Ti", "6c", 0, 0, 0.2775], ["Ti", "6c", 0, 0, 0.4498], ["O", "18h", 0.1606, 0.8394, 0.1379], ["O", "18h", 0.1665, 0.8335, 0.4169], ["O", "18h", 0.1656, 0.8344, 0.9718]], "relaxed_in": "r²SCAN", "starting_structure": "a calculated one from the Materials Project"}, "values": {"conductivity_W_per_m_K": null}, "ground_state": {"method": "r²SCAN", "program": "our DFT code", "energy_above_hull_meV_per_atom": 54, "magnetic_order": "none"}, "notes_on_the_results": {"notes": ["No conductivity was calculated, since the Boltzmann equation needs every phonon to be real.", "There are imaginary modes at 4 of the 4 wavevectors that were calculated. The lowest calculated mode is 192i cm⁻¹ at Γ. It has 100% of its kinetic energy on O, and moves the atoms mostly perpendicular to c. O moves furthest. So the crystal would distort at 0 K, unless zero-point motion prevents it. Heat can make such a structure stable, which harmonic phonons can't show."]}, "run_times": {"this_property": ["Our DFT code, r²SCAN single point, 91 runs: from 14 s (29 atoms, 128 k-points) to 2.5 min (58 atoms, 64 k-points) on 16 vCPUs, summing to 2.0 h.", "Our DFT code, r²SCAN DFPT permittivity and Born charges with their ground state (29 atoms, 50 k-points, further k-points of its own for the field's response): 41 s on 16 vCPUs (Intel Xeon).", "phonopy, phonon spectrum and thermal properties from given force constants (29 atoms): 22 s on 4 vCPUs (Intel Xeon).", "phonopy, phonon density of states from given force constants (29 atoms): 8 s on 4 vCPUs (Intel Xeon).", "Together these used 32 vCPU-hours."]}}